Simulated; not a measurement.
{"formula": "CrN", "space_group": "Fm-3m", "property": "quasiparticle band gap", "method": {"name": "G₀W₀ from HSE06, without phonons or spin–orbit coupling, but for the values that name the coupling", "program": "VASP 6.6.1", "known_error": "In our tests on 15 magnetic insulators of 3d metals, G₀W₀ from HSE06 was within 0.45 eV of the measured gap, mostly an optical one, in five of divalent manganese, and 0.8 to 1.8 eV too wide in the others, but in one more, which r²SCAN leaves nearly without a gap, it was 1.1 eV too narrow."}, "notes": ["Whether the gap is direct is judged in the zone of the magnetic cell, which is 4 times as large as the crystal's primitive cell and folds its bands.", "HSE06 can open a false gap in a magnetic chalcogenide, pnictide or intermetallic compound of V, Cr, Fe, Co or Ni that is really a metal, or make a real gap far too wide: in one of our tests three times the measured one.", "VASP gives the quasiparticle levels, in the ground state's magnetic order, and our own scripts extrapolate them in k-points and basis and interpolate them between k-points.", "The remaining notes are on the crystal's structure and ground state.", "r²SCAN can choose the wrong magnetic order, or give one to a crystal that really has none."], "caution": "The crystal's structure or ground state is in some doubt; see the notes after the results.", "structure": {"cell": {"a": 4.142}, "sites": [["Cr", "4a", 0, 0, 0], ["N", "4b", 0.5, 0.5, 0.5]], "relaxed_in": "r²SCAN", "starting_structure": "a measured one from the Crystallography Open Database"}, "values": {"band_gap_eV": 1.51, "gap_type": "indirect", "least_direct_gap_eV": 2.01, "numerical_error_eV": 0.16, "band_gap_with_spin_orbit_eV": 1.51, "band_gap_in_HSE06_eV": 1.53, "quasiparticle_weight_at_valence_top": 0.75, "quasiparticle_weight_at_conduction_bottom": 0.75}, "ground_state": {"method": "r²SCAN", "program": "our DFT code", "energy_above_hull_meV_per_atom": 0, "band_gap_eV": 0.28, "magnetic_order": "antiferromagnetic"}, "notes_on_the_results": {"notes": ["By their charge within the atoms' spheres, at the nearest k-points that were calculated, the states at the top are 53% Cr d and 30% N p, and those at the bottom 84% Cr d. In these runs HSE06's own gap is 1.53 eV, and these two states lie 1.78 eV apart in it. The electrons' permittivity ε∞, in the RPA on HSE06's orbitals, is 14.3 on the finest mesh. The quasiparticles' weights Z are 0.75 at the top and 0.75 at the bottom.", "Convergence: meshes of 16 and 24 k-points, with the screening and the empty bands cut off at 100 eV, put the two edge states 1.66 eV apart. Extrapolating the mesh changes that by +0.03 eV, and extrapolating the basis by −0.18 eV. These steps are numerical, and only their sum is G₀W₀'s gap. The basis's effect was found by G₀W₀ from r²SCAN+U on a coarse mesh, with cutoffs of up to 400 eV, and carried to these states by a fit on their orbitals. The gap's numerical error is about ±0.16 eV, mostly from the basis.", "With spin–orbit coupling and the spins along c, the gap is 1.51 eV. The shifts are those of like states in PBEsol+U, at the edges' k-points and others near them in energy. They are found in a fixed potential, so any reordering of the d orbitals is left out.", "The remaining notes are on the crystal's structure and ground state.", "In its magnetic order, a distortion strains the crystal by up to 1.7% and shifts atoms by up to 0.08 Å, which is averaged out in the structure that is given.", "Calculated moments can open a gap as narrow as this crystal's in one that is really a metal, as r²SCAN's do in TaSe₂, though a real gap may also be wider."]}, "run_times": {"this_property": ["Our DFT code, r²SCAN single point with band energies (8 atoms, 864 k-points, bands at 7 k-points, spin-polarised): 62 s on 4 vCPUs (Intel Xeon).", "Our DFT code, HSE06 single point with band energies (8 atoms, 108 k-points, bands at 8 k-points, spin-polarised): 84 s on 16 vCPUs (Intel Xeon)."]}}